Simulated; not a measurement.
{"formula": "Mn2In2O7", "space_group": "Fd-3m", "property": "surface energy and band edges", "of": {"face": "(1 1 0)", "terminations": ["MnInO3, with 2 O at 1.42 Å beneath it as cut", "2 O, with MnIn at 0.30 Å beneath it as cut"]}, "method": {"name": "r²SCAN+U (U = 1.7 eV on Mn) on a slab", "program": "dft"}, "notes": ["The cut breaks 11.9 In–O (2.11 to 2.38 Å) and 9.0 Mn–O (1.89 Å) bonds per nm², for the two new faces together.", "The slab's two sides differ, so its energy and stress are their means, and any pair of numbers is in the order of the terminations.", "With a U, the d or f electrons at a face may have several states, and no other was sought.", "The slab is bare and stoichiometric. A learned potential (PET-OMat) chose its cut.", "The remaining notes are on the crystal's structure and ground state.", "In our tests on oxides, the gap in r²SCAN with a U missed measured ones by 0.5 eV on average, and was about as often too wide as too narrow.", "r²SCAN+U can choose the wrong magnetic order, or give one to a crystal that really has none."], "caution": "Some of these results are doubtful; see the notes after them.", "values": {"mean_surface_energy_J_per_m2": null, "ionisation_energy_eV": null, "electron_affinity_eV": null}, "structure": {"origin_choice": 2, "cell": {"a": 9.734}, "sites": [["Mn", "16c", 0, 0, 0], ["In", "16d", 0.5, 0.5, 0.5], ["O", "8b", 0.375, 0.375, 0.375], ["O", "48f", 0.3309, 0.125, 0.125]], "relaxed_in": "r²SCAN+U (U = 1.7 eV on Mn)", "starting_structure": "a calculated one from the Materials Project", "slab": {"atoms": 110, "thickness_A": 17.2, "surface_cell": {"a": 6.88, "b": 9.73, "gamma": 90.0}}}, "ground_state": {"method": "r²SCAN+U", "program": "dft", "energy_above_hull_meV_per_atom": 0, "magnetic_order": "ferromagnetic"}, "notes_on_the_results": {"notes": ["As cut, the slab has an electric field inside, from a polar cut or from charge that passes between its sides, and it wasn't relaxed. Another termination of this face needn't have one. Such a field tilts a slab's levels, and makes its energy depend on its thickness. So its figures are unreliable, and none is given as a value.", "The remaining notes are on the crystal's structure and ground state.", "The gap depends on the magnetic order: on the k-points of the final runs in r²SCAN+U, an order with opposed spins at +12.9 meV per Mn has a gap about 0.4 eV wider than the given order's."], "on_the_method": {"known_error": "None applies, since it gives no value."}}, "run_times": {"this_property": ["The learned potential PET-OMat, first guess at the structure, which DFT may not use (22 atoms): 7 s on 4 vCPUs (Intel Xeon).", "The learned potential PET-OMat, screening and relaxations of candidate slabs, 6 runs: from 8 s (at most 96 atoms) to 5.4 min (at most 200 atoms, 4 faces) on 16 vCPUs, summing to 13 min.", "r²SCAN+U single point, 8 runs (spin-polarised): from 13 s (22 atoms, 45 k-points) to 6.7 min (22 atoms, 768 k-points) on 4 vCPUs, summing to 16 min.", "r²SCAN+U single point, 8 runs (spin-polarised): from 6 s (66 atoms, 64 k-points, cell with vacuum) to 68 s (132 atoms, 40 k-points, cell with vacuum) on one H100 GPU, summing to 3.3 min.", "r²SCAN+U single point, 8 runs (spin-polarised): from 33 s (66 atoms, 4 k-points, cell with vacuum) to 13 min (110 atoms, 32 k-points, cell with vacuum) on 16 vCPUs (AMD EPYC), summing to 24 min.", "r²SCAN+U single point, 4 runs (spin-polarised, cell with vacuum): from 5.6 min (132 atoms, 6 k-points) to 22 min (132 atoms, 40 k-points) on 32 vCPUs, summing to 67 min.", "r²SCAN+U relaxation in a fixed cell, 4 runs (spin-polarised, cell with vacuum): from 91 s (66 atoms, 6 k-points, 6 steps) to 33 min (110 atoms, 18 k-points, 14 steps) on 16 vCPUs (AMD EPYC), summing to 46 min.", "r²SCAN+U relaxation in a fixed cell (176 atoms, 18 k-points, spin-polarised, cell with vacuum, 8 steps): 19 min on 32 vCPUs (AMD EPYC).", "r²SCAN+U single point with band energies (176 atoms, 32 k-points, bands at 15 k-points, spin-polarised, cell with vacuum): 26 min on 32 vCPUs (AMD EPYC).", "r²SCAN+U single point with band energies (22 atoms, 3×3×3 k-mesh, bands at 1 k-point, spin-polarised): 8 s on 4 vCPUs (Intel Xeon 6975P-C).", "r²SCAN+U single point with band energies (110 atoms, 9 k-points, bands at 14 k-points, spin-polarised, cell with vacuum): 4.3 min on 16 vCPUs (AMD EPYC).", "HSE06 single point with band energies (22 atoms, 3×3×3 k-mesh, bands at 1 k-point, spin-polarised): 21 s on 16 vCPUs (AMD EPYC).", "HSE06 single point (110 atoms, 9 k-points, spin-polarised, cell with vacuum): 2.8 h on 32 vCPUs (AMD EPYC).", "HSE06 single point (66 atoms, 4 k-points, spin-polarised, cell with vacuum): 3.0 min on 16 vCPUs (AMD EPYC).", "Together these used 174 vCPU-hours and 3.3 min of an H100.", "These runs were for 7 cuts of its faces together."]}}